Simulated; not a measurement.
{"formula": "SnGeSiO6", "space_group": "P312", "property": "band gap", "method": {"name": "HSE06, without phonons or spin–orbit coupling, but for the values that name the coupling", "program": "dft", "known_error": "In our tests on crystals other than halides to which it gave 4 to 6 eV, HSE06 missed 14 measured band gaps by 0.4 eV on average, nearly always too narrow, and 28 edges of absorption by as much, either way."}, "notes": ["HSE06's band edges were sought on its k-mesh, at points where the ground state's bands lie at or near their edges, and where its own levels pointed to a narrower gap. So a place that symmetry doesn't fix is usually taken from those bands, and is only rough.", "The change that spin–orbit coupling makes to the gap is from HSE06 made self-consistent with it.", "Coordinates of k are in the reciprocal axes of the conventional cell."], "structure": {"cell": {"a": 4.762, "c": 4.398}, "sites": [["Sn", "1a", 0, 0, 0], ["Ge", "1d", "1/3", "2/3", 0.5], ["Si", "1f", "2/3", "1/3", 0.5], ["O", "6l", 0.3647, 0.0139, 0.7259]], "relaxed_in": "r²SCAN", "starting_structure": "a calculated one from the Alexandria database"}, "values": {"band_gap_eV": 4.21, "gap_type": "indirect", "valence_top_at": "near k = (0.25, 0, 0)", "conduction_bottom_at": "Γ", "least_direct_gap_eV": 4.27, "least_direct_gap_at": "Γ", "band_gap_with_spin_orbit_eV": 4.21, "least_direct_gap_with_spin_orbit_eV": 4.28}, "ground_state": {"method": "r²SCAN", "program": "dft", "energy_above_hull_meV_per_atom": 63, "band_gap_eV": 3.07, "band_gap_with_spin_orbit_eV": 3.07, "magnetic_order": "none"}, "run_times": {"this_property": ["HSE06 single point with band energies (9 atoms, 80 k-points, bands at 5 k-points): 17 s on 16 vCPUs (AMD EPYC).", "HSE06 single point (9 atoms, 4×4×4 k-mesh): 9 s on 16 vCPUs (AMD EPYC).", "HSE06+SOC single point (9 atoms, 4×4×4 k-mesh): 34 s on 16 vCPUs (AMD EPYC).", "Together these used 16 vCPU-minutes."]}}